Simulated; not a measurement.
{"formula": "YGe3", "space_group": "Cmcm", "property": "optical response and colour of a metal", "method": {"name": "r²SCAN", "program": "dft", "known_error": "In our tests on 21 metals, its reflectance near 633 nm missed the measured one by 4 percentage points in the median, but by 19 to 28 in copper, TiN and AuAl₂, and in an earlier test by 38 in VN."}, "notes": ["The spectrum is that of independent particles, without local fields or spin–orbit coupling. The free electrons' damping isn't calculated, but taken as 0.1 eV. The transitions between bands are smeared by 0.1 eV, and their lifetimes, which would smooth peaks and dips, are left out.", "The lowest plasmon is taken as the first energy at which ε₁ rises through zero with an ε₂ under 2, or under 5 if that zero is sharp. The strongest peak of energy loss can lie far higher. Over 8 eV ε₁ often grazes zero, so the plasmon can be many eV wide, and another zero could have counted. Its energy hasn't been tested against measurement."], "values": {"unscreened_plasma_energy_of_free_electrons_eV": 5.26, "least_unscreened_plasma_energy_over_polarisations_eV": 2.76, "polarisation_of_plasmon_and_onset": "along c", "lowest_plasmon_eV": 16.25, "interband_onset_eV": null, "reflectance_percent": {"450 nm": 56, "550 nm": 63, "633 nm": 67, "650 nm": 67}, "permittivity_at_633_nm": {"ε1": -9.2, "ε2": 20}, "interband_ε2": {"0.5 eV": 66, "0.75 eV": 44, "1 eV": 44, "1.25 eV": 39, "1.5 eV": 28, "2 eV": 19, "3 eV": 14, "5 eV": 9.1}, "plasmonic_quality_−ε1/ε2_at_633_nm": 0.45, "colour_CIELAB": {"L*": 84, "a*": 0, "b*": 6, "C*": 6}, "sunlight_absorbed_by_an_opaque_piece_percent": 35, "daylight_through_a_10_nm_film_percent": 22, "width_of_hyperbolic_range_eV": 0.0, "absorption_of_a_small_sphere_in_water_um2_per_um3": {"400 to 700 nm": 15, "700 to 1350 nm": 3.1}, "mean_interband_ε2_from_800_to_2500_nm": 42}, "structure": {"cell": {"a": 4.022, "b": 21.1, "c": 3.899}, "sites": [["Y", "4c", 0, 0.0839, 0.25], ["Ge", "4c", 0, 0.4623, 0.25], ["Ge", "4c", 0, 0.6905, 0.25], ["Ge", "4c", 0, 0.8075, 0.25]], "relaxed_in": "r²SCAN", "starting_structure": "a calculated one from the Materials Project"}, "ground_state": {"method": "r²SCAN", "program": "dft", "energy_above_hull_meV_per_atom": 43, "magnetic_order": "none"}, "notes_on_the_results": {"notes": ["A reflectance is a flat surface's at normal incidence, and the colour is that of its mirror reflection in daylight. They and ε are means over polarisations. The film is free-standing, and the sunlight is AM1.5G. The sphere is far smaller than the wavelength, and a value for a range is a mean over photon energy.", "The crystal is so anisotropic that the film is calculated from the whole tensor of ε, and not from its mean. The film's value is the daylight that passes through flat grains which are much wider than the wavelength, averaged over all their orientations, for unpolarised light that falls face on. A single crystal 10 nm thick would pass 20 to 24%, depending on its orientation. A film whose grains are far smaller than its thickness would pass 23%, by Bruggeman's effective medium. We haven't tested either model of the grains against a measured film, and grains of a size between them can give a value outside both.", "The free electrons' plasma energy is 5.26 eV (6.0 along a, 2.8 along b and 6.3 along c). The plasmon is given for light polarised along c, where the crystal conducts best. With the transitions between bands, the lowest plasmon lies at 16.25 eV, where that polarisation's ε₁ rises through zero and ε₂, with the free electrons' part, is 0.20.", "For light polarised along c, the ε₂ of the transitions between bands is already over 1 at 0.3 eV, the lowest energy that is looked at, so no onset is given. A clear window, in which it stays under 1 just above the plasmon, is looked for only where the plasmon lies under 5 eV.", "At 633 nm, by axis, ε is −18 + 19i along a, 8.7 + 22i along b and −18 + 19i along c. Depending on the polarisation, it reflects 74% along a, 51% along b and 74% along c, a contrast of 23 points.", "The absorption of a small sphere of it in water has no strong, clear peak between 0.5 and 5 eV, but rises to 61 μm² per μm³ by 5 eV. The sphere's plasmon needs ε₁ near −3.5 and a small ε₂.", "From 0.56 eV to 3.87 eV, ε₁ is negative for one polarisation and positive for another. But to count as hyperbolic it has to be larger in size than ε₂ in both, and no such range is 0.05 eV wide. Within that stretch it comes nearest at 1.64 eV, where ε is −23 + 25i along a, 15 + 20i along b and −26 + 28i along c."]}, "run_times": {"this_property": ["r²SCAN single point with independent-particle optics (8 atoms, 336 k-points, 58 empty bands): 20 min on 4 vCPUs (AMD EPYC)."]}}